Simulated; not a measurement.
{"formula": "IrPtB", "space_group": "Fdd2", "property": "electric field gradients and quadrupole couplings", "method": {"name": "r²SCAN", "program": "dft", "known_error": "These runs use's own PAW data, which differ from the ground state's."}, "notes": ["The gradients are for atoms at rest. Vzz is the tensor's principal value of largest size. A coupling is the size of eQVzz/h, for the isotope's tabulated quadrupole moment Q (Stone, IAEA, INDC(NDS)-0833, 2021).", "Spin–orbit coupling is left out, which can move the gradients at and beside Ir and Pt. In our tests it moved some heavy elements' by next to nothing, and Bi's in Bi₂Se₃ by over half.", "We haven't compared a gradient at Pt with measurement, so the known error doesn't cover it."], "caution": "Some of these results are doubtful; see the notes after them.", "values": {"sites": {"Ir": {"Vzz_1e21_V_per_m2": -11.9, "asymmetry": 0.81, "Vzz_axis": "at 63° to its shortest bond (to B)", "isotope": "191Ir", "quadrupole_coupling_size_MHz": 234, "highest_NQR_line_MHz": 129}, "Pt": {"Vzz_1e21_V_per_m2": 4.36, "asymmetry": 0.81}, "B": {"Vzz_1e21_V_per_m2": -0.64, "asymmetry": 0.84, "isotope": "11B", "quadrupole_coupling_size_MHz": 0.632, "highest_NQR_line_MHz": 0.351}}}, "structure": {"cell": {"a": 8.666, "b": 10.342, "c": 6.696}, "sites": [["Ir", "16b", 0.0147, 0.1305, 0], ["Pt", "16b", 0.0722, 0.1188, 0.5775], ["B", "16b", 0.0541, 0.2306, 0.2744]], "relaxed_in": "r²SCAN", "starting_structure": "a calculated one from the Alexandria database"}, "ground_state": {"method": "r²SCAN", "program": "dft", "energy_above_hull_meV_per_atom": 40, "magnetic_order": "none"}, "notes_on_the_results": {"notes": ["By Löwdin's projections in the DFT code, Ir's d orbitals hold 7.84 electrons, and dxy + dx²−y² − (dxz + dyz)/2 − dz² is +0.06, with z along the axis of Vzz. These counts move charge from anions to cations, so they compare only between sites with like neighbours, and to about 0.03 electron. A positive imbalance makes Vzz more positive, but uneven p orbitals, which aren't counted, often outweigh it.", "The gradient at Pt is what is left of large parts that cancel.", "The gradient at Ir is less sure than the known error says.", "At Pt and B, a coarser mesh of k-points may change the gradient by up to a quarter, or by 0.04 × 10²¹ V/m² where it is small.", "Where the asymmetry is near 1, Vzz's sign and axis say little.", "The remaining notes are on the crystal's structure and ground state.", "The crystal lies 40 meV per atom above another structure of this formula, one from our own calculations in space group Fddd."]}, "run_times": {"this_property": ["r²SCAN single point with electric field gradients (12 atoms, 1,200 k-points): 3.8 min on 4 vCPUs (Intel Xeon).", "r²SCAN single point with electric field gradients on a coarser k-mesh as a check (12 atoms, 576 k-points): 43 s on 4 vCPUs (Intel Xeon).", "r²SCAN single point (12 atoms, 576 k-points): 46 s on 4 vCPUs (AMD EPYC).", "Together these used 21 vCPU-minutes."]}}